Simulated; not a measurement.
{"formula": "SrCdTc2O8", "space_group": "I-4", "property": "Bader charges", "method": {"name": "r²SCAN, with Bader's analysis of the density", "program": "our DFT code", "known_error": "In our tests on over 100 crystals, our DFT code's and VASP's mean charges of an element differed by 0.01 e in the median, and by about 0.3 e at most, in perchlorates, where our DFT code's match a calculation with all the electrons."}, "notes": ["A Bader charge is not an oxidation state: in a salt it's usually smaller, and in an alloy it also counts how the atoms share the space.", "Our own script averages the atoms' charges, and gives any maximum of the density on a bond between two like atoms of a non-metal or metalloid to those atoms.", "The remaining notes are on the crystal's structure and ground state.", "r²SCAN can choose the wrong magnetic order, or give one to a crystal that really has none."], "caution": "The crystal's structure or ground state is in some doubt; see the notes after the results.", "values": {"mean_charges_e": {"Sr": 1.68, "Cd": 1.43, "Tc": 2.43, "O": -1.0}, "mean_basin_volumes_Å3": {"Sr": 15.5, "Cd": 14.5, "Tc": 10.7, "O": 13.8}}, "structure": {"cell": {"a": 5.274, "c": 11.66}, "sites": [["Sr", "2a", 0, 0, 0], ["Cd", "2c", 0, 0.5, 0.25], ["Tc", "2b", 0, 0, 0.5], ["Tc", "2d", 0, 0.5, 0.75], ["O", "8g", 0.1385, 0.25, 0.4202], ["O", "8g", 0.1609, 0.7403, 0.8269]], "relaxed_in": "r²SCAN", "starting_structure": "a calculated one from the Alexandria database"}, "ground_state": {"method": "r²SCAN", "program": "our DFT code", "energy_above_hull_meV_per_atom": 39, "magnetic_order": "ferrimagnetic"}, "notes_on_the_results": {"notes": ["The remaining notes are on the crystal's structure and ground state.", "Its opposed Tc moments are equal, as in an antiferromagnet, and it counts as ferrimagnetic only because no symmetry relates their sites.", "Without a U, the gap in r²SCAN of a compound with moments on an open d shell can be several times too narrow."]}, "run_times": {"this_property": ["Our DFT code, r²SCAN single point with Bader charges (12 atoms, 256 k-points, spin-polarised): 83 s on 4 vCPUs (Intel Xeon)."]}}